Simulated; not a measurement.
{"material": "KNbO₃/KTaO₃ on SrTiO₃(001)", "family": "junctions of perovskite oxides", "design": {"substrate": "SrTiO3", "face": "001", "first": "KNbO3", "second": "KTaO3"}, "junction": "KNbO₃/KTaO₃ on SrTiO₃(001)", "structure": "perovskite", "substrate": "SrTiO₃", "face": "(001)", "method": {"program": "dft", "version": "0.2.0 for most permittivities and relaxations of superlattices", "settings": "PAW at 520 eV. Each layer is relaxed in r²SCAN as a strained bulk crystal. Its band edges are those of a dielectric-dependent hybrid, which is PBE0 with its share of exact exchange set once to the inverse of the layer's electronic permittivity in r²SCAN. r²SCAN adds the shifts from a finer k-mesh and from spin–orbit coupling. The potentials at the atoms of an r²SCAN superlattice line up the two layers, whose middles are held while the interfaces relax, and the barriers are the mean of its two interfaces'."}, "check_against_measurements": {"summary": "The barrier for holes was compared with five measured junctions (Schafranek et al., 2011; Treske et al., 2015; Baniecki et al., 2017; Kim et al., 2019; Hoffmann et al., 2026), which are too few for a verdict. Two of the five are photoemission values that their authors think 0.3 and 0.4 eV too small, and two more junctions were left out since laboratories disagree. Its mean error was 0.58 eV in a value, more than the measured values' mean size of 0.34 eV, and 0.43 eV in a change between two junctions, which beats predicting no change (0.73 eV) only through one of the five. Two barriers calculated as 1.1 eV were measured as 0.16 and 0.30 eV, and one calculated as −0.54 eV as 0.15 eV. HSE06, which hadn't been chosen beforehand, did better on the same five, with 0.37 eV in a value and 0.16 eV in a change. The barrier for electrons did worse than predicting no change, with a mean error of 1.2 eV on six junctions, whose values were derived from valence offsets and gaps, or from tunnelling fits that their authors call underestimates (Kim et al., 2017 and 2019; Cho et al., 2021). Alloys and the gaps are unchecked.", "properties": {"barrier for holes": {"bar": "missed, with too few cases, an error in a change of 0.43 eV, against a bar of 0.35 and 0.73 for predicting no change, and an error in a value of 0.58 eV, against a bar of 0.17", "least_change_taken_as_resolved": "0.75 eV"}}, "failed": {"barrier for electrons": "an error in a change of 0.83 eV, against a bar of 0.13 and 0.27 for predicting no change"}}, "warnings": "An alloy is one small ordered cell, the interfaces are undoped, and the atoms don't vibrate. Whether a layer could be grown, or would relax its strain, separate or take another structure, is untested. Each bulk layer keeps a centre of inversion, so a ferroelectric is calculated unpolarised. The superlattice's free planes can polarise. In five junctions with a titanate, barring their moves in the plane changed the r²SCAN line-up by up to 0.05 eV. Relaxed in the DFT code's r²SCAN, eleven alloys' lattice constants lay from 0.1% below to 0.8% above the interpolated ones, so an alloy's strains can be out by that much. Two B cations in equal amounts are in rock-salt order, whose gap may be far from a random alloy's. The layers share an AO plane at one interface and a BO₂ plane at the other, and the barriers are the mean of the two. Those planes leave no charge even where the cations' valences differ, so any electron gas is left out.", "definitions": "The barrier for electrons is the second layer's conduction edge less the first's, and that for holes is the first's valence edge less the second's. Of the four methods, the last is the result, and the only one that the check against measurements speaks of. The substrate only sets the lattice in the plane. Strain is positive under tension, against a lattice that in an alloy is interpolated linearly between calculated ones.", "barriers_from_the_first_layer_into_the_second_eV": {"r²SCAN": {"electrons": 0.644, "holes": 0.034}, "HSE06": {"electrons": 0.714, "holes": 0.032}, "dielectric-dependent hybrid": {"electrons": 0.778, "holes": 0.193}, "that hybrid with spin–orbit coupling": {"electrons": 0.672, "holes": 0.199}}, "calculated_alignment": "straddling (type I)", "layers": [{"material": "KNbO₃", "is_an_ordered_model_of_an_alloy": false, "strains_along_the_cell_vectors_in_the_plane_percent": [-2.26, -2.26], "principal_strains_in_the_plane_percent": [-2.26, -2.26], "strain_along_the_growth_percent": 0.91, "mean_bonds_A": {"Nb–O": 1.974}, "mean_B_O_B_angles_degrees": {"in the plane": 179.7, "across the plane": 179.9}, "electronic_permittivity_r2scan": 5.63, "share_of_exact_exchange": 0.178, "orbitals_of_the_edges_r2scan": {"valence": {"O 2p": 0.999}, "conduction": {"Nb 4d": 1.0}}, "gap_eV": {"r²SCAN": 2.002, "HSE06": 2.894, "dielectric-dependent hybrid": 3.028, "that hybrid with spin–orbit coupling": 2.983}, "structure_before_relaxing_A": {"symbols": ["O", "O", "O", "O", "O", "O", "O", "O", "O", "O", "O", "O", "Nb", "Nb", "Nb", "Nb", "K", "K", "K", "K"], "cell": [[5.524, 0.0, 0.0], [0.0, 5.524, 0.0], [0.0, 0.0, 8.102603]], "positions": [[1.2429, 1.5191, -0.202594], [4.0049, 1.2429, 0.202594], [1.5191, 4.2811, -0.202594], [4.2811, 4.0049, 0.202594], [0.276161, 0.0, 2.025651], [2.485839, 2.762, 2.025651], [1.2429, 1.5191, 4.253895], [4.0049, 1.2429, 3.848708], [1.5191, 4.2811, 4.253895], [4.2811, 4.0049, 3.848708], [-0.276161, 0.0, 6.076952], [3.038161, 2.762, 6.076952], [0.0, 0.0, 0.0], [2.762, 2.762, 0.0], [0.0, 0.0, 4.051302], [2.762, 2.762, 4.051302], [2.762, 0.0, 2.025651], [0.0, 2.762, 2.025651], [2.762, 0.0, 6.076952], [0.0, 2.762, 6.076952]]}, "structure_after_relaxing_A": {"symbols": ["O", "O", "O", "O", "O", "O", "O", "O", "O", "O", "O", "O", "Nb", "Nb", "Nb", "Nb", "K", "K", "K", "K"], "cell": [[5.524, 0.0, 0.0], [0.0, 5.524, 0.0], [0.0, 0.0, 8.064634]], "positions": [[1.378053, 1.383935, 8.0637], [4.140053, 1.378065, 0.000934], [1.383947, 4.145935, 8.0637], [4.145947, 4.140065, 0.000934], [0.001094, 0.00026, 2.016159], [2.760906, 2.76226, 2.016159], [1.378053, 1.383935, 4.033251], [4.140053, 1.378065, 4.031383], [1.383947, 4.145935, 4.033251], [4.145947, 4.140065, 4.031383], [5.522906, -0.00026, 6.048476], [2.763094, 2.76174, 6.048476], [0.0, -0.0, 0.0], [2.762, 2.762, 0.0], [0.0, -0.0, 4.032317], [2.762, 2.762, 4.032317], [2.762119, 2.6e-05, 2.016159], [-0.000119, 2.762026, 2.016159], [2.761881, -2.6e-05, 6.048476], [0.000119, 2.761974, 6.048476]]}}, {"material": "KTaO₃", "is_an_ordered_model_of_an_alloy": false, "strains_along_the_cell_vectors_in_the_plane_percent": [-2.11, -2.11], "principal_strains_in_the_plane_percent": [-2.11, -2.11], "strain_along_the_growth_percent": 0.8, "mean_bonds_A": {"Ta–O": 1.972}, "mean_B_O_B_angles_degrees": {"in the plane": 179.8, "across the plane": 180.0}, "electronic_permittivity_r2scan": 4.86, "share_of_exact_exchange": 0.206, "orbitals_of_the_edges_r2scan": {"valence": {"O 2p": 0.999}, "conduction": {"Ta 5d": 1.0}}, "gap_eV": {"r²SCAN": 2.68, "HSE06": 3.64, "dielectric-dependent hybrid": 3.999, "that hybrid with spin–orbit coupling": 3.854}, "structure_before_relaxing_A": {"symbols": ["O", "O", "O", "O", "O", "O", "O", "O", "O", "O", "O", "O", "Ta", "Ta", "Ta", "Ta", "K", "K", "K", "K"], "cell": [[5.524, 0.0, 0.0], [0.0, 5.524, 0.0], [0.0, 0.0, 8.082705]], "positions": [[1.2429, 1.5191, -0.202078], [4.0049, 1.2429, 0.202078], [1.5191, 4.2811, -0.202078], [4.2811, 4.0049, 0.202078], [0.276186, 0.0, 2.020676], [2.485814, 2.762, 2.020676], [1.2429, 1.5191, 4.24343], [4.0049, 1.2429, 3.839274], [1.5191, 4.2811, 4.24343], [4.2811, 4.0049, 3.839274], [-0.276186, 0.0, 6.062029], [3.038186, 2.762, 6.062029], [0.0, 0.0, 0.0], [2.762, 2.762, 0.0], [0.0, 0.0, 4.041352], [2.762, 2.762, 4.041352], [2.762, 0.0, 2.020676], [0.0, 2.762, 2.020676], [2.762, 0.0, 6.062029], [0.0, 2.762, 6.062029]]}, "structure_after_relaxing_A": {"symbols": ["O", "O", "O", "O", "O", "O", "O", "O", "O", "O", "O", "O", "Ta", "Ta", "Ta", "Ta", "K", "K", "K", "K"], "cell": [[5.524, 0.0, 0.0], [0.0, 5.524, 0.0], [0.0, 0.0, 8.043456]], "positions": [[1.378832, 1.383162, 8.042561], [4.140832, 1.378838, 0.000896], [1.383168, 4.145162, 8.042561], [4.145168, 4.140838, 0.000896], [0.00083, 0.000186, 2.010864], [2.76117, 2.762186, 2.010864], [1.378832, 1.383162, 4.022624], [4.140832, 1.378838, 4.020832], [1.383168, 4.145162, 4.022624], [4.145168, 4.140838, 4.020832], [5.52317, -0.000186, 6.032592], [2.76283, 2.761814, 6.032592], [0.0, 0.0, -0.0], [2.762, 2.762, -0.0], [0.0, 0.0, 4.021728], [2.762, 2.762, 4.021728], [2.761977, -3e-06, 2.010864], [2.3e-05, 2.761997, 2.010864], [2.762023, 3e-06, 6.032592], [-2.3e-05, 2.762003, 6.032592]]}}], "superlattice": {"thicknesses_A": {"KNbO₃": 22.2, "KTaO₃": 26.1}, "atoms_held": [1, 3, 6, 8, 11, 14, 17, 20, 23, 26, 29, 31, 34, 36, 39, 42, 45, 48, 51, 53, 56, 59, 63, 66, 70, 73, 76, 79, 82, 85, 89, 92, 95, 98, 102, 105, 108, 111, 115, 118], "structure_before_relaxing_A": {"symbols": ["O", "O", "O", "O", "O", "O", "O", "O", "O", "O", "O", "O", "O", "O", "O", "O", "O", "O", "O", "O", "O", "O", "O", "O", "O", "O", "O", "O", "O", "O", "O", "O", "O", "Nb", "Nb", "Nb", "Nb", "Nb", "Nb", "Nb", "Nb", "Nb", "Nb", "Nb", "K", "K", "K", "K", "K", "K", "K", "K", "K", "K", "K", "O", "O", "O", "O", "O", "O", "O", "O", "O", "O", "O", "O", "O", "O", "O", "O", "O", "O", "O", "O", "O", "O", "O", "O", "O", "O", "O", "O", "O", "O", "O", "O", "O", "O", "O", "O", "O", "O", "O", "Ta", "Ta", "Ta", "Ta", "Ta", "Ta", "Ta", "Ta", "Ta", "Ta", "Ta", "Ta", "Ta", "K", "K", "K", "K", "K", "K", "K", "K", "K", "K", "K", "K", "K"], "cell": [[5.524, 0.0, 0.0], [0.0, 5.524, 0.0], [0.0, 0.0, 48.318976]], "positions": [[1.378053, 1.383935, 48.318041], [1.378053, 1.383935, 8.0637], [1.378053, 1.383935, 16.128334], [4.140053, 1.378065, 8.065568], [4.140053, 1.378065, 16.130202], [1.383947, 4.145935, 48.318041], [1.383947, 4.145935, 8.0637], [1.383947, 4.145935, 16.128334], [4.145947, 4.140065, 8.065568], [4.145947, 4.140065, 16.130202], [0.001094, 0.00026, 2.016159], [0.001094, 0.00026, 10.080793], [0.001094, 0.00026, 18.145427], [2.760906, 2.76226, 2.016159], [2.760906, 2.76226, 10.080793], [2.760906, 2.76226, 18.145427], [1.378053, 1.383935, 4.033251], [1.378053, 1.383935, 12.097885], [1.378053, 1.383935, 20.162519], [4.140053, 1.378065, 4.031383], [4.140053, 1.378065, 12.096017], [4.140053, 1.378065, 20.160651], [1.383947, 4.145935, 4.033251], [1.383947, 4.145935, 12.097885], [1.383947, 4.145935, 20.162519], [4.145947, 4.140065, 4.031383], [4.145947, 4.140065, 12.096017], [4.145947, 4.140065, 20.160651], [5.522906, 5.52374, 6.048476], [5.522906, 5.52374, 14.11311], [2.763094, 2.76174, 6.048476], [2.763094, 2.76174, 14.11311], [2.763094, 2.76174, 22.177744], [0.0, 0.0, -0.0], [0.0, 0.0, 8.064634], [0.0, 0.0, 16.129268], [2.762, 2.762, 8.064634], [2.762, 2.762, 16.129268], [0.0, 0.0, 4.032317], [0.0, 0.0, 12.096951], [0.0, 0.0, 20.161585], [2.762, 2.762, 4.032317], [2.762, 2.762, 12.096951], [2.762, 2.762, 20.161585], [2.762119, 2.6e-05, 2.016159], [2.762119, 2.6e-05, 10.080793], [2.762119, 2.6e-05, 18.145427], [5.523881, 2.762026, 2.016159], [5.523881, 2.762026, 10.080793], [5.523881, 2.762026, 18.145427], [2.761881, 5.523974, 6.048476], [2.761881, 5.523974, 14.11311], [0.000119, 2.761974, 6.048476], [0.000119, 2.761974, 14.11311], [0.000119, 2.761974, 22.177744], [1.378832, 1.383162, 24.187712], [1.378832, 1.383162, 32.231168], [1.378832, 1.383162, 40.274624], [4.140832, 1.378838, 24.189503], [4.140832, 1.378838, 32.232959], [4.140832, 1.378838, 40.276415], [4.140832, 1.378838, 0.000896], [1.383168, 4.145162, 24.187712], [1.383168, 4.145162, 32.231168], [1.383168, 4.145162, 40.274624], [4.145168, 4.140838, 24.189503], [4.145168, 4.140838, 32.232959], [4.145168, 4.140838, 40.276415], [4.145168, 4.140838, 0.000896], [0.00083, 0.000186, 26.199471], [0.00083, 0.000186, 34.242927], [0.00083, 0.000186, 42.286383], [2.76117, 2.762186, 26.199471], [2.76117, 2.762186, 34.242927], [2.76117, 2.762186, 42.286383], [1.378832, 1.383162, 28.211231], [1.378832, 1.383162, 36.254687], [1.378832, 1.383162, 44.298143], [4.140832, 1.378838, 28.209439], [4.140832, 1.378838, 36.252895], [4.140832, 1.378838, 44.296351], [1.383168, 4.145162, 28.211231], [1.383168, 4.145162, 36.254687], [1.383168, 4.145162, 44.298143], [4.145168, 4.140838, 28.209439], [4.145168, 4.140838, 36.252895], [4.145168, 4.140838, 44.296351], [5.52317, 5.523814, 22.177743], [5.52317, 5.523814, 30.221199], [5.52317, 5.523814, 38.264655], [5.52317, 5.523814, 46.308111], [2.76283, 2.761814, 30.221199], [2.76283, 2.761814, 38.264655], [2.76283, 2.761814, 46.308111], [0.0, 0.0, 24.188607], [0.0, 0.0, 32.232063], [0.0, 0.0, 40.275519], [2.762, 2.762, 24.188607], [2.762, 2.762, 32.232063], [2.762, 2.762, 40.275519], [2.762, 2.762, -0.0], [0.0, 0.0, 28.210335], [0.0, 0.0, 36.253791], [0.0, 0.0, 44.297247], [2.762, 2.762, 28.210335], [2.762, 2.762, 36.253791], [2.762, 2.762, 44.297247], [2.761977, 5.523997, 26.199471], [2.761977, 5.523997, 34.242927], [2.761977, 5.523997, 42.286383], [2.3e-05, 2.761997, 26.199471], [2.3e-05, 2.761997, 34.242927], [2.3e-05, 2.761997, 42.286383], [2.762023, 3e-06, 22.177743], [2.762023, 3e-06, 30.221199], [2.762023, 3e-06, 38.264655], [2.762023, 3e-06, 46.308111], [5.523977, 2.762003, 30.221199], [5.523977, 2.762003, 38.264655], [5.523977, 2.762003, 46.308111]]}, "structure_after_relaxing_A": {"symbols": ["O", "O", "O", "O", "O", "O", "O", "O", "O", "O", "O", "O", "O", "O", "O", "O", "O", "O", "O", "O", "O", "O", "O", "O", "O", "O", "O", "O", "O", "O", "O", "O", "O", "Nb", "Nb", "Nb", "Nb", "Nb", "Nb", "Nb", "Nb", "Nb", "Nb", "Nb", "K", "K", "K", "K", "K", "K", "K", "K", "K", "K", "K", "O", "O", "O", "O", "O", "O", "O", "O", "O", "O", "O", "O", "O", "O", "O", "O", "O", "O", "O", "O", "O", "O", "O", "O", "O", "O", "O", "O", "O", "O", "O", "O", "O", "O", "O", "O", "O", "O", "O", "Ta", "Ta", "Ta", "Ta", "Ta", "Ta", "Ta", "Ta", "Ta", "Ta", "Ta", "Ta", "Ta", "K", "K", "K", "K", "K", "K", "K", "K", "K", "K", "K", "K", "K"], "cell": [[5.524, 0.0, 0.0], [0.0, 5.524, 0.0], [0.0, 0.0, 48.318976]], "positions": [[1.379972, 1.381518, 48.324268], [1.378053, 1.383935, 8.0637], [1.380206, 1.381612, 16.129019], [4.140053, 1.378065, 8.065568], [4.142224, 1.380099, 16.1299], [1.381331, 4.144216, 48.324185], [1.383947, 4.145935, 8.0637], [1.38172, 4.143601, 16.129007], [4.145947, 4.140065, 8.065568], [4.143694, 4.142117, 16.129904], [0.000219, 0.000242, 2.020569], [0.001094, 0.00026, 10.080793], [0.000278, -0.000101, 18.145967], [2.76176, 2.762316, 2.014068], [2.760906, 2.76226, 10.080793], [2.761603, 2.761903, 18.145962], [1.380593, 1.382127, 4.0342], [1.378053, 1.383935, 12.097885], [1.380082, 1.381702, 20.159423], [4.141959, 1.380717, 4.03366], [4.140053, 1.378065, 12.096017], [4.14208, 1.379875, 20.159082], [1.382, 4.143478, 4.034224], [1.383947, 4.145935, 12.097885], [1.381909, 4.143703, 20.159421], [4.143355, 4.142091, 4.033671], [4.145947, 4.140065, 12.096017], [4.143912, 4.141871, 20.159092], [5.523336, 5.523979, 6.048803], [5.522906, 5.52374, 14.11311], [2.762618, 2.761965, 6.047995], [2.763094, 2.76174, 14.11311], [2.762242, 2.761626, 22.176445], [1.1e-05, 9.7e-05, 0.003536], [0.0, 0.0, 8.064634], [-7.7e-05, -0.000148, 16.129437], [2.762, 2.762, 8.064634], [2.762015, 2.761853, 16.129441], [-4.1e-05, 9.3e-05, 4.033219], [0.0, 0.0, 12.096951], [-6e-06, -0.000209, 20.161069], [2.762004, 2.762093, 4.032193], [2.762, 2.762, 12.096951], [2.761983, 2.761793, 20.16107], [2.762035, 0.000201, 2.02237], [2.762119, 2.6e-05, 10.080793], [2.762008, -0.000142, 18.145141], [5.523939, 2.762201, 2.022375], [5.523881, 2.762026, 10.080793], [5.5239, 2.761859, 18.145138], [2.761917, 5.524004, 6.048643], [2.761881, 5.523974, 14.11311], [1.9e-05, 2.762007, 6.048639], [0.000119, 2.761974, 14.11311], [6.7e-05, 2.761696, 22.167382], [1.380417, 1.381379, 24.186355], [1.378832, 1.383162, 32.231168], [1.380934, 1.38112, 40.275253], [4.142419, 1.380179, 24.186576], [4.140832, 1.378838, 32.232959], [4.142924, 1.380893, 40.27599], [4.142797, 1.380266, 0.005545], [1.381615, 4.143377, 24.186335], [1.383168, 4.145162, 32.231168], [1.38116, 4.143099, 40.27524], [4.143616, 4.14218, 24.186601], [4.145168, 4.140838, 32.232959], [4.143143, 4.142885, 40.276001], [4.143925, 4.142976, 0.005465], [0.000272, -7.9e-05, 26.199674], [0.00083, 0.000186, 34.242927], [0.000424, 0.000134, 42.285915], [2.761696, 2.761918, 26.199679], [2.76117, 2.762186, 34.242927], [2.761766, 2.762138, 42.286993], [1.380804, 1.381126, 28.210656], [1.378832, 1.383162, 36.254687], [1.380774, 1.381853, 44.29871], [4.142803, 1.380709, 28.210026], [4.140832, 1.378838, 36.252895], [4.142257, 1.38074, 44.298421], [1.381227, 4.143132, 28.210666], [1.383168, 4.145162, 36.254687], [1.381895, 4.143353, 44.298701], [4.143229, 4.142701, 28.210019], [4.145168, 4.140838, 36.252895], [4.143386, 4.142221, 44.298426], [5.523865, 5.523624, 22.176444], [5.523354, 5.52394, 30.221309], [5.52317, 5.523814, 38.264655], [5.523866, 5.523978, 46.306044], [2.762687, 2.761939, 30.221309], [2.76283, 2.761814, 38.264655], [2.762246, 2.761943, 46.311915], [2.1e-05, -0.000224, 24.188019], [0.0, 0.0, 32.232063], [3.2e-05, 1e-06, 40.27518], [2.762016, 2.761777, 24.188022], [2.762, 2.762, 32.232063], [2.762061, 2.762001, 40.275746], [2.762007, 2.762105, 0.003517], [-5e-06, -7.9e-05, 28.210312], [0.0, 0.0, 36.253791], [8e-05, 3.8e-05, 44.296808], [2.76203, 2.761921, 28.210314], [2.762, 2.762, 36.253791], [2.762067, 2.762038, 44.298364], [2.76205, 5.52388, 26.198782], [2.761977, 5.523997, 34.242927], [2.762142, 5.524073, 42.286718], [-4.1e-05, 2.761884, 26.198782], [2.3e-05, 2.761997, 34.242927], [2.9e-05, 2.762072, 42.286726], [2.762001, -0.000293, 22.167383], [2.761966, -4.5e-05, 30.221173], [2.762023, 3e-06, 38.264655], [2.762037, 1.9e-05, 46.314066], [5.524068, 2.761952, 30.221169], [5.523977, 2.762003, 38.264655], [5.524094, 2.762019, 46.314068]]}}, "run_times": ["r²SCAN relaxation of a strained layer in the DFT code, 4 runs (20 atoms): 18 to 36 s each on 16 vCPUs (AMD EPYC).", "r²SCAN bands and permittivity of a strained layer in the DFT code, 2 runs (20 atoms): 101 to 104 s each on 16 vCPUs (Intel Xeon).", "r²SCAN, HSE06, dielectric-dependent hybrid and spin–orbit levels of a strained layer in the DFT code, 2 runs (20 atoms): 104 to 190 s each on 16 vCPUs (AMD EPYC, Intel Xeon).", "r²SCAN relaxation of the superlattice (120 atoms): 103 s on 16 vCPUs (AMD EPYC)."]}